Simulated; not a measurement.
{"formula": "W2PdPt3", "space_group": "Pmm2", "property": "plasma frequency and Fermi velocity", "method": {"name": "r²SCAN", "program": "The DFT code and BoltzTraP2 26.3.1", "known_error": "In our tests on 28 metals, its plasma frequencies missed the measured ones by 13% in the median and were mostly too high, most of all in the magnets Fe and FeSn, at 1.7 and 2.6 times the measured."}, "notes": ["BoltzTraP2 interpolated the bands from 378 irreducible k-points. The sums over the Fermi surface are at 300 K, without spin–orbit coupling. The plasma frequency is Drude's, unscreened. All electrons are taken to have one mean free path λ, which isn't calculated. Correlations that make electrons heavier are left out."], "structure": {"cell": {"a": 2.769, "b": 3.952, "c": 8.269}, "sites": [["W", "1a", 0, 0, 0], ["W", "1d", 0.5, 0.5, 0.4995], ["Pd", "1a", 0, 0, 0.6657], ["Pt", "1a", 0, 0, 0.3402], ["Pt", "1d", 0.5, 0.5, 0.1627], ["Pt", "1d", 0.5, 0.5, 0.8335]], "relaxed_in": "r²SCAN", "starting_structure": "a calculated one from the Open Quantum Materials Database"}, "values": {"plasma_frequency_eV": 5.57, "rms_fermi_velocity_1e5_m_per_s": 5.67, "resistivity_times_mean_free_path_1e-16_ohm_m2": 9.71, "lowest_plasma_frequency_eV": 3.51, "highest_plasma_frequency_eV": 7.47, "resistivity_times_mean_free_path_along_best_axis_1e-16_ohm_m2": 5.7, "resistivity_times_mean_free_path_along_worst_axis_1e-16_ohm_m2": 23.2}, "ground_state": {"method": "r²SCAN", "program": "dft", "energy_above_hull_meV_per_atom": 0, "magnetic_order": "none"}, "notes_on_the_results": {"notes": ["The plasma frequency is 7.47 eV along a, 4.99 along b and 3.51 along c, with a root mean square of 5.57. On their own k-mesh, these sums have 0.56 states per eV and atom at the Fermi level.", "The resistivity times λ is 5.70 × 10⁻¹⁶ Ω m² along a, 11.1 along b and 23.2 along c, with a harmonic mean of 9.71."]}, "run_times": {"this_property": ["r²SCAN single point with band energies, 2 runs (6 atoms, 480 k-points): 22 s (bands at 153 k-points) and 30 s (bands at 320 k-points) on 4 vCPUs (AMD EPYC).", "r²SCAN single point with band energies (6 atoms, 480 k-points, bands at 378 k-points): 12 s on 16 vCPUs (AMD EPYC).", "BoltzTraP2, band interpolation and Boltzmann transport, 2 runs (6 atoms, 8 bands): 12 s (378 irreducible k-points) and 14 s (153 irreducible k-points) on 4 vCPUs (AMD EPYC).", "Together these used 8.4 vCPU-minutes."]}}